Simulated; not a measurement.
{"formula": "C12H18Br2", "space_group": "P2_1/c", "property": "band gap", "method": {"name": "HSE06, without phonons or spin–orbit coupling, but for the values that name the coupling", "program": "dft", "known_error": "In our tests on crystals of molecules or rare-gas atoms, HSE06's gap was 2 to 4.6 eV narrower than our G₀W₀'s and 3.8 narrower than one measured band gap, though 0.3 above one edge of absorption."}, "notes": ["HSE06's band edges were sought on its k-mesh, at points where the ground state's bands lie at or near their edges, and where its own levels pointed to a narrower gap. So a place that symmetry doesn't fix is usually taken from those bands, and is only rough.", "Coordinates of k are in the reciprocal axes of the conventional cell."], "values": {"band_gap_eV": 5.67, "gap_type": "direct", "valence_top_at": "near k = (0.01, 0, 0.44)", "conduction_bottom_at": "near k = (0.01, 0, 0.44)", "least_direct_gap_eV": 5.67, "band_gap_with_spin_orbit_eV": 5.66}, "structure": {"cell": {"a": 6.194, "b": 13.295, "c": 7.626, "beta": 113.37}, "sites": [["C", "4e", 0.0576, 0.1113, 0.0326], ["C", "4e", 0.1132, 0.5626, 0.3942], ["C", "4e", 0.1217, 0.601, 0.2103], ["C", "4e", 0.1706, 0.0486, 0.9257], ["C", "4e", 0.201, 0.6332, 0.5613], ["C", "4e", 0.2147, 0.1962, 0.1435], ["H", "4e", -0.0318, 0.5743, 0.0877], ["H", "4e", 0.1241, 0.6829, 0.2048], ["H", "4e", 0.1206, 0.252, 0.1912], ["H", "4e", 0.1273, 0.0829, 0.7852], ["H", "4e", 0.2656, 0.7065, 0.5425], ["H", "4e", 0.2788, 0.573, 0.1945], ["H", "4e", 0.2898, 0.2352, 0.0547], ["H", "4e", 0.3616, 0.0561, 1.0013], ["H", "4e", 0.3605, 0.1671, 0.2693], ["Br", "4e", 0.3832, 0.5868, 0.8187]], "relaxed_in": "r²SCAN+rVV10", "starting_structure": "a measured one from the Crystallography Open Database"}, "ground_state": {"method": "r²SCAN+rVV10", "program": "dft", "energy_above_hull_meV_per_atom": 120, "band_gap_eV": 4.67, "magnetic_order": "none"}, "notes_on_the_results": {"notes": ["The gap with spin–orbit coupling is HSE06's, less the 0.01 eV that the coupling takes from the gap in r²SCAN on this structure.", "The remaining notes are on the crystal's structure and ground state.", "Its volume ends 7% smaller than in the measured structure from which it began. The calculation leaves out thermal and zero-point expansion."]}, "run_times": {"this_property": ["HSE06 single point with band energies (64 atoms, 12 k-points, bands at 9 k-points): 23 s on 16 vCPUs (AMD EPYC).", "r²SCAN single point, 2 runs (64 atoms): 6 s (18 k-points) and 11 s (90 k-points) on 16 vCPUs (AMD EPYC).", "r²SCAN single point with band energies, 3 runs (64 atoms, 18 k-points): from 10 s (bands at 22 k-points) to 20 s (bands at 55 k-points) on 16 vCPUs (AMD EPYC), summing to 47 s.", "r²SCAN+SOC single point with band energies (64 atoms, 18 k-points, with a search for the band edges over many further k-points): 54 s on 16 vCPUs (Intel Xeon).", "Together these used 38 vCPU-minutes.", "Of these, the runs added for a study of the band edges with spin–orbit coupling (methods run: r²SCAN, r²SCAN+SOC) used 31 vCPU-minutes.", "A calculation may also rest on runs that weren't added for it."]}}